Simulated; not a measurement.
{"formula": "Li2LaCeO2Se2", "space_group": "P4mm", "property": "refractive index and optical absorption", "method": {"name": "r²SCAN by independent particles, moved to HSE06's gap, without excitons, local fields, phonons or spin–orbit coupling", "program": "dft", "known_error": "We have no test on magnets, and in our tests on 54 other crystals with direct gaps over 1.2 eV, it missed the refractive index measured below the gap by 3% on average."}, "notes": ["Spin–orbit coupling, which is left out, splits a partly filled f shell, and may change the gap and this spectrum markedly.", "The onsets share the error of HSE06's gap. We have no test on such magnets, and in our tests on 44 magnetic insulators of 3d metals HSE06 missed the measured gap by 0.7 eV on average.", "The remaining notes are on the crystal's structure and ground state.", "r²SCAN leaves the 4f electron of trivalent Ce at the Fermi level, which can make an insulator a metal. A partly filled 4f shell has several states in r²SCAN, and a calculation can end in one that is up to 0.1 eV per atom above the lowest.", "r²SCAN can choose the wrong magnetic order, or give one to a crystal that really has none."], "caution": "Some of these results are doubtful; see the notes after them.", "structure": {"cell": {"a": 4.072, "c": 9.053}, "sites": [["Li", "2c", 0.5, 0, 0], ["La", "1a", 0, 0, 0.3679], ["Ce", "1b", 0.5, 0.5, 0.6347], ["O", "2c", 0.5, 0, 0.5037], ["Se", "1a", 0, 0, 0.8306], ["Se", "1b", 0.5, 0.5, 0.1714]], "relaxed_in": "r²SCAN", "starting_structure": "a calculated one from the Open Quantum Materials Database"}, "values": {"refractive_index_at_long_wavelengths": 2.09, "electronic_permittivity": 4.36, "refractive_index_at_589_nm": 2.14, "refractive_index_at_589_nm_by_polarisation": {"across c": 2.16, "along c": 2.1}, "birefringence_at_long_wavelengths": 0.058, "birefringence_at_589_nm": 0.064, "abbe_number": 29, "onset_of_direct_absorption_at_1_per_μm_eV": 3.15, "onset_above_band_gap_eV": 0.17, "onset_of_direct_absorption_at_10_per_μm_eV": 5.95, "direct_absorption_at_589_nm_per_μm": 0, "efficiency_of_an_ideal_solar_cell_0.5_μm_thick_by_direct_absorption_percent": 2.5}, "ground_state": {"method": "r²SCAN", "program": "dft", "energy_above_hull_meV_per_atom": 0, "magnetic_order": "antiferromagnetic", "kind_of_order_is_decided_in_this_method": false}, "notes_on_the_results": {"notes": ["Every transition is moved up by 2.15 eV, which makes the least direct gap 2.97 eV, as in HSE06. That is also its band gap.", "The transition across r²SCAN's least direct gap is forbidden or nearly so: its Kane energy 2|p|²/m is under 0.01 eV. No transition at that point up to 3.0 eV higher has a mean Kane energy of 1 eV.", "Some polarisation reaches 1 per μm at 3.05 eV, and at 3.67 eV all of them do, a spread of 0.62 eV. By axis, it is first reached at 3.08 eV across c and 3.25 eV along c. In between, the strongest absorption falls back to 0.50 per μm, at 3.40 eV.", "Up to 10 eV, the mean ε₂, smoothed by 0.1 eV, has peaks of 0.27 at 3.7 eV, 8.4 at 6.9 eV and 6.2 at 7.9 eV.", "Sunlight (AM1.5G) offers 2.0 mA/cm² above the band gap of 2.97 eV, of which a film 500 nm thick on a mirror, with no reflection at its front, absorbs 1.0. With only the radiative loss of a perfect absorber with that gap, a film's efficiency would be 2.5%. That is as uncertain as the absorption near the edge.", "The shift exceeds the gap that it corrects, so the strength of the absorption near the edge is uncertain. Where that absorption is strong, the index is uncertain too, even at long wavelengths. In a magnet one shift for all transitions is crude, and those within an ion's own shell, which colour many such crystals, are missing. Its magnetic order, with its orbitals, has less symmetry than the given structure, and so adds to any difference between polarisations. Domains, or warmth, would average that part out. r²SCAN misplaces the f levels of La and Ce, so the transitions from or to them are unreliable.", "The order of its spins splits polarisations that the given structure makes alike, so the spread of the onsets is unsure, and the birefringence may owe something to that order.", "The remaining notes are on the crystal's structure and ground state.", "The magnetic order is undecided, since the states that were compared may fill their orbitals differently.", "In its magnetic order, a distortion shifts atoms by up to 0.01 Å, which is averaged out in the structure that is given.", "Beside the open 4f shell of trivalent Ce, the gap in r²SCAN usually opens at the 4f levels, and one of this size was typically a third of HSE06's in our tests."]}, "run_times": {"this_property": ["HSE06 single point with band energies (32 atoms, 3×3×3 k-mesh, bands at 5 k-points, spin-polarised): 79 min on 32 vCPUs (Intel Xeon).", "r²SCAN single point with independent-particle optics, with its SCF unconverged, 4 runs (32 atoms, 72 k-points, spin-polarised): from 7.8 min (1 k-point for the optics, 140 empty bands) to 15 min (213 empty bands) on 16 vCPUs (AMD EPYC), summing to 47 min.", "r²SCAN single point with independent-particle optics, 2 runs (32 atoms, 72 k-points, spin-polarised): 25 min (1 k-point for the optics, 140 empty bands) and 59 min (213 empty bands, k·p interpolation between the k-points) on 32 vCPUs.", "Together these used 99 vCPU-hours."]}}